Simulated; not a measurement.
{"fragment": "Ru(tmm)(CO)3", "formula": "RuC7H6O3", "covered_by": "CO*, 12 in the cell, or 7.5 a nm²", "abbreviations": {"tmm": "trimethylenemethane, C4H6"}, "face": "Ru(0001)", "about": "Part of a network of reactions for the thermal atomic layer deposition of Ru on itself. The slab was cut from the crystal at rev-vdW-DF2's lattice (a = 2.711, c = 4.276 Å), and is 6.4 Å thick, with its lowest 50% of atoms held. In rev-vdW-DF2's tests of this slab with Cl, CO and an adatom, a finer k-mesh than the energies' moved an energy of adsorption by up to 0.01 eV (0.5%), a wider cell (where the site was the same) by 0.01 eV (0.6%), and more held layers by 0.07 eV (3.3%), where the percentages are of those energies' mean size.", "method": "Plane-wave PAW DFT in our DFT code. rev-vdW-DF2 made the structures and vibrations, from starts that learned potentials proposed, and r²SCAN+rVV10, optB88-vdW and RPBE are single points on those structures. optB88-vdW is close kin to rev-vdW-DF2, so their agreement shows little. RPBE has no dispersion, so it binds large fragments too weakly, to the slab and to each other. A star marks what is adsorbed. Energies are electronic, with no zero-point energy unless they say so. PET-MAD ran with D3 dispersion. The slab is Ru100, with its lowest 50 atoms held, in a cell of 1.59 nm² by 25 Å, with a dipole correction. Its k-mesh is 2×2 shifted for structures and 3×3 shifted for energies, which are extrapolated from a Gaussian smearing of 0.2 eV. Each energy had a search for lower electronic states. rev-vdW-DF2's also tested for a magnet, and the other methods have spin only where it found one. In a bond or a structure the slab's atoms are marked (s) and the layer's (l), and z is from the slab's highest atom under the layer alone. Atoms count as bonded within 1.22 times the sum of their covalent radii plus 0.1 Å, and hollows of different stacking aren't told apart. Wavenumbers are with the slab held still, so by the reduced mass the stretch of a bond to one of its atoms is too low, by up to about half where that atom is much the lighter. The layer is held still too, so the stretch of a heavy atom's bond to one of its light atoms can be several times too low. The layer's copies are spectators, and whatever the equation names is added to them. Every structure has that same count, which stay whole on the slab but are arranged anew, and its energy is taken against the layer alone, as its own search arranged it, which needn't be the lowest way. What is added can squeeze the spectators into the rest of a small cell, which can cost more than on a wide face at this coverage. Only a metal atom that is added, bare or in a complex, may bond to spectators, and not if one of its ligands is their like. Any other bond to one counts as another species, and so as another step. Whether such a layer would form, or last at a process's temperature, isn't tested here.", "the_layer_alone_in_rev-vdW-DF2": {"copies_by_their_bonds": {"C to 1 Ru": 9, "C to 3 Ru": 3}}, "known_errors": ["Against 9 binding energies of H, O and small molecules on Ru, Rh and Ir, derived from measurements, the mean absolute error was 0.33 eV (29% of the mean size) in rev-vdW-DF2, 0.49 (43%) in r²SCAN+rVV10, 0.33 (29%) in optB88-vdW and 0.29 (25%) in RPBE. In rev-vdW-DF2, all of them were too strong. RPBE's error is mostly that of NH₃ and two alkanes, which it binds too weakly or not at all. In rev-vdW-DF2, 7 differences between them of over 0.2 eV (0.61 on average) were 25% off, and 100% had the right sign. So rev-vdW-DF2 missed our pass mark (0.2 eV and 25%, with differences under 50% off and 85% right in sign). Trends between faces are barely tested. No measured case had a halogen, a precursor or a large ligand, or was on Mo or a compound.", "In all 26 whole reactions that were checked against tabulated enthalpies (of metal halides, carbonyls and RuO₄), all four methods put the way from the gaseous precursor to the film too far uphill, by a mean 1.6 to 1.9 eV a molecule (47% to 57% of the mean size). Their spread doesn't show this error, and how it's shared among the steps is unknown.", "That check is of clean faces. Among spectators only two values were checked, water's binding among O on Ru and CO's barrier to burning among O on Rh (with 0.44 of a layer, against the measured 0.5), and the mean absolute error was 0.18 eV (20% of the mean size) in rev-vdW-DF2, 0.33 (37%) in r²SCAN+rVV10, 0.18 (21%) in optB88-vdW and 0.27 (30%) in RPBE. These are too few for a pass.", "A lower arrangement may exist. A fragment that is no step's reactant has seldom had such a start.", "Of 161 random states and tops on covered faces, a search twice as long from another seed found one lower by over 0.1 eV for 29 (18%), by 1.12 eV at most, and only a higher one for 25. It found one for 1 of the 2 that had none.", "In 14 random cases with no spin in the narrower cells, VASP's r²SCAN+rVV10 gave the saddles' heights over their two ends within 0.008 eV of this program's on average (1.0% of their mean size), and 0.04 eV at worst."], "search": "The learned potential PET-MAD relaxed 56 starts, and then 48 changes to the lowest. The starts brought the free molecule down onto the layer or into a hole in it, or took its poses from the clean face, so a lower form may lie behind a barrier. Another learned potential relaxed the lowest again. DFT relaxed 5 of the proposed structures. The given state is from one that was taken from the path of a step.", "reaction": "Ru(tmm)(CO)3(g) → Ru(tmm)(CO)3*", "its_energy_eV": {"covered": {"rev-vdW-DF2": -2.71, "r²SCAN+rVV10": -3.21, "optB88-vdW": -2.33, "RPBE": 1.39, "range": "4.60 eV, 191% of their mean size (0.88 eV without RPBE)", "signs": "differ, but only by RPBE's"}, "clean": {"rev-vdW-DF2": -3.4, "r²SCAN+rVV10": -4.0, "optB88-vdW": -3.22, "RPBE": -1.07}}, "rise_from_the_clean_face_eV": {"rev-vdW-DF2": 0.69, "r²SCAN+rVV10": 0.79, "optB88-vdW": 0.89, "RPBE": 2.46, "range": "1.77 eV, 147% of their mean size (0.20 eV without RPBE)", "signs": "agree"}, "entrance": "PET-MAD pressed the molecule through the layer onto the slab and lifted it off in several ways, and DFT relaxed only the highest point of the lowest one or two, with the height of its centre held and springs that keep its bonds from stretching far, which can raise it. A point whose layer then moved by over 0.8 Å is passed over, so the easiest way in may be lower. It lay 5.5 Å from the slab, and at -0.13 eV against the free molecule in rev-vdW-DF2. So no clear barrier over the gas was seen, but the potential may hide one further in. The layer moved by up to 0.3 Å in that relaxation, so a point further in may lie higher.", "in_rev-vdW-DF2": {"bonded": "Ru to 3 Ru; C to 2 Ru; H to 1 Ru; C to 1 Ru; C to 3 Ru; O to 1 Ru", "bonded_on_the_clean_face": "Ru to 3 Ru; C to 3 Ru; H to 1 Ru; C to 1 Ru (×2)", "bonds_to_the_slab_Å": {"Ru1–Ru(s)": [2.64, 2.75, 3.08], "C2–Ru(s)": [2.2, 2.47], "H4–Ru(s)": [1.97], "C14–Ru(s)": [2.01], "C16–Ru(s)": [2.09, 2.13, 2.26], "O17–Ru(s)": [2.18]}, "own_bonds_Å": {"C2–H4": 1.15, "Ru1–C5": 2.17, "C2–C5": 1.49, "Ru1–C6": 2.25, "C5–C6": 1.42, "Ru1–C9": 2.22, "C5–C9": 1.43, "Ru1–C12": 1.91, "C12–O13": 1.15, "Ru1–C14": 2.05, "C14–O15": 1.21, "Ru1–C16": 2.13, "C16–O17": 1.25}, "bader_charge_e": -0.63, "bader_charges_e": {"Ru1": 0.66, "C2": -0.22, "C5": -0.04, "C6": -0.11, "C9": -0.1, "C12": 1.01, "O13": -1.06, "C14": 0.65, "O15": -1.09, "C16": 0.39, "O17": -1.03}, "work_function_eV": {"the_layer_alone": 6.45, "with_it": 6.04}, "wavenumbers_cm-1": "61 67 93 95 120 141 156 179 194 207 215 312 340 352 362 370 382 393 410 417 425 453 456 474 489 533 632 635 788 807 832 936 956 975 996 1073 1223 1272 1317 1365 1397 1449 1459 1625 2042 2428 2914 3042 3056 3129 3154", "to_the_nearest_spectators_Å": ["H10–O(l) 2.46", "H4–C(l) 2.61", "H3–O(l) 2.65"], "structure_Å": "Ru1 0.00 0.00 2.18; C2 1.69 -2.56 1.86; H3 2.66 -2.97 2.20; H4 0.99 -3.47 1.83; C5 1.11 -1.70 2.94; C6 -0.23 -1.88 3.39; H7 -0.49 -1.59 4.41; H8 -0.86 -2.66 2.95; C9 1.74 -0.52 3.45; H10 2.70 -0.20 3.07; H11 1.53 -0.23 4.48; C12 -0.78 0.88 3.68; O13 -1.22 1.41 4.59; C14 1.02 1.73 1.75; O15 1.57 2.69 2.21; C16 -1.91 -0.57 1.43; O17 -2.88 -1.14 1.98; Ru(s) -0.67 -1.33 -0.13; Ru(s) -2.00 1.01 0.07; Ru(s) 0.70 1.08 -0.13; Ru(s) 0.68 -3.65 -0.11; Ru(s) 1.99 -1.35 0.05; Ru(s) -3.37 -1.33 -0.13; O(l) 4.85 -1.39 2.98; C(l) 2.03 -5.86 1.86; O(l) 4.81 -4.45 2.66"}, "doubts": ["Some of these results are doubtful; see the notes after them."], "notes_on_the_results": {"doubts": ["In rev-vdW-DF2 1 of 5 starts of Ru(tmm)(CO)3* on the clean face didn't stay as they were. The lowest of those became Ru(tmm)(CO)2* + CO*, 0.20 eV below the given state, which may be short-lived."]}, "run_times": ["a search for a fragment's layers with the learned potential PET-MAD (162 atoms): 6,387 s on 16 vCPUs (Intel Xeon).", "anneals by molecular dynamics, and relaxations with a learned potential, and not DFT (124 atoms): 108 s on one shared H100.", "relaxations with a learned potential, and not DFT, 2 runs (124 to 141 atoms): 2 s each on one shared H100.", "rev-vdW-DF2 relaxation of a slab in our DFT code, 9 runs (124 to 141 atoms): 232 to 1,231 s each on 16 vCPUs (AMD EPYC, Intel Xeon).", "rev-vdW-DF2 single point on a slab in our DFT code, with a search for lower electronic states, 5 runs (124 to 141 atoms): 62 to 3,045 s each on 16 vCPUs (AMD EPYC, Intel Xeon).", "a search for a fragment's poses with the learned potential PET-MAD (117 atoms): 906 s on 16 vCPUs (AMD EPYC).", "a search for a fragment's poses among spectators with the learned potential PET-MAD (141 atoms): 1,887 s on 16 vCPUs (AMD EPYC).", "r²SCAN+rVV10 single point on a slab in our DFT code, with a search for lower electronic states, 4 runs (124 to 141 atoms): 342 to 1,620 s each on 16 vCPUs (AMD EPYC, Intel Xeon).", "optB88-vdW single point on a slab in our DFT code, with a search for lower electronic states, 4 runs (124 to 141 atoms): 107 to 284 s each on 16 vCPUs (AMD EPYC, Intel Xeon).", "RPBE single point on a slab in our DFT code, with a search for lower electronic states, 4 runs (124 to 141 atoms): 110 to 328 s each on 16 vCPUs (AMD EPYC, Intel Xeon).", "rev-vdW-DF2 force constants of an adsorbate by finite differences in our DFT code, 3 runs (141 atoms): 1,116 to 1,777 s each on 16 vCPUs (AMD EPYC).", "rev-vdW-DF2 relaxation with a molecule's height held in our DFT code, with the learned potential PET-MAD choosing the steps, 2 runs (141 atoms): 484 to 1,051 s each on 16 vCPUs (AMD EPYC, Intel Xeon).", "a run of our DFT code that needed more memory, 2 runs (124 to 141 atoms): 353 to 525 s each on 16 vCPUs (AMD EPYC, Intel Xeon).", "rev-vdW-DF2 single point on a slab in our DFT code, with a search for lower electronic states, 2 runs (124 to 141 atoms): 513 to 620 s each on 32 vCPUs (AMD EPYC)."]}